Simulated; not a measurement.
{"formula": "LaY", "space_group": "Pmmn", "property": "magnetic ground state among collinear orders", "method": {"name": "r²SCAN", "program": "dft", "known_error": "On metals with no moment on V to Ni or in an f shell in our tests, it told rightly whether a magnet has a net moment or is an antiferromagnet in 4 of 7, gave moments to 7 of 18 that have no magnetic order, and made weak magnets' moments several times too large. Its competing phases and elements may have used any of our builds. Put on one zero, their energies agreed within 0.13 meV per atom in nine of ten, but about one magnetic run in fifty ended in another state."}, "notes": ["The moments are spins alone, and a site's is that within a sphere whose radius is about 0.4 of its atom's shortest bond."], "caution": "Some of these results are doubtful; see the notes after them.", "values": {"magnetic_order": "antiferromagnetic", "kind_of_order_is_decided_in_this_method": true, "net_moment_μB_per_formula_unit": 0.0, "site_moments_μB": {"La": [0.12, -0.12], "Y": [0.28, -0.28]}, "list_of_orders": [{"order": "the ground state's order (spins opposed in none of the Y–Y pairs at 3.66 Å and 3/5 at 6.43 Å)", "energy_meV_per_magnetic_atom": -8.4}, {"order": "spins opposed in half of the Y–Y pairs at 3.66 Å and 3/5 at 6.43 Å", "energy_meV_per_magnetic_atom": -4.0}, {"order": "spins opposed in half of the La–La pairs at 3.65 Å, half of the Y–Y pairs at 3.66 Å and 2/5 at 6.43 Å (0.2 μB on Y)", "energy_meV_per_magnetic_atom": -3.6}, {"order": "parallel spins", "energy_meV_per_magnetic_atom": 0}]}, "structure": {"origin_choice": 2, "cell": {"a": 3.723, "b": 5.948, "c": 6.464}, "sites": [["La", "2a", 0.25, 0.25, 0.0832], ["Y", "2b", 0.25, 0.75, 0.4195]], "relaxed_in": "r²SCAN", "starting_structure": "a calculated one from the Alexandria database"}, "ground_state": {"method": "r²SCAN", "program": "dft", "energy_above_hull_meV_per_atom": 33}, "notes_on_the_results": {"notes": ["By their coarse meshes of k-points, the list's energies can be several meV off.", "Another structure of this formula, one from the Materials Project in space group R3m, lies 31 meV per atom below the crystal.", "Spins are parallel out to 6.41 Å, and opposed in all of the Y–Y pairs at 6.46 Å and in none at 7.02 Å. The spins form (001) layers 1.0 to 5.4 Å apart, two up and two down. DFT often gives a metal weak moments that the real one lacks, so this one's may not be real.", "This is the lowest state found from 11 collinear starts. The list's distances and energies, per Y, are from rougher runs with fewer k-points, on the structure relaxed from parallel spins. With the two compared states relaxed and with the full k-points, this state lies 8.4 meV per Y below parallel spins. The list leaves out the state without moments, which lies at +4.0."]}}